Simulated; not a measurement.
{"formula": "CePdTl", "space_group": "P-62m", "property": "a calculation that gave no result", "of": {"calculation": "harmonic phonons", "settings": {"functional": "r2SCAN", "listed": true, "wide": true}}, "method": {"name": "harmonic phonons, for the crystal as relaxed in r²SCAN", "program": "dft"}, "notes": ["The remaining notes are on the crystal's structure and ground state.", "r²SCAN leaves the 4f electron of trivalent Ce at the Fermi level, which can make an insulator a metal. A partly filled 4f shell has several states in r²SCAN, and a calculation can end in one that is up to 0.1 eV per atom above the lowest.", "r²SCAN can give a metal moments that are too large, or that the real one lacks, and can choose the wrong order."], "caution": "The crystal's structure or ground state is in some doubt; see the notes after the results.", "structure": {"cell": {"a": 7.914, "c": 3.966}, "sites": [["Ce", "3f", 0.4079, 0, 0], ["Pd", "1a", 0, 0, 0], ["Pd", "2d", "1/3", "2/3", 0.5], ["Tl", "3g", 0.7401, 0, 0.5]], "relaxed_in": "r²SCAN", "starting_structure": "a measured one from the Crystallography Open Database"}, "ground_state": {"method": "r²SCAN", "program": "dft", "energy_above_hull_meV_per_atom": 0, "magnetic_order": "antiferromagnetic", "kind_of_order_is_decided_in_this_method": false}, "notes_on_the_results": {"notes": ["It was stopped before it finished.", "The remaining notes are on the crystal's structure and ground state.", "Learned potentials relaxed some other structures of this formula and put them higher, and DFT didn't calculate them, so one may still be lower.", "The magnetic order is undecided, since the lowest states are too close to rank with confidence.", "Spin–orbit coupling takes the ground state's density of states at the Fermi level from 0.86 to 1.25 per eV per atom. So large a change may come from a sharp peak, and is then unreliable."]}, "run_times": {"this_calculation": ["r²SCAN single point, with its SCF unconverged, 19 runs (18 atoms, spin-polarised): from 26 min (336 k-points) to 4.1 h (384 k-points) on 16 vCPUs, summing to 29 h.", "r²SCAN single point, with its SCF unconverged, 20 runs (36 atoms, spin-polarised): from 56 min (168 k-points) to 3.8 h (192 k-points) on 32 vCPUs, summing to 43 h.", "r²SCAN single point, 12 runs (18 atoms, spin-polarised): from 12 min (336 k-points) to 63 min (384 k-points) on 16 vCPUs, summing to 6.8 h.", "r²SCAN single point, 40 runs (spin-polarised): from 17 min (18 atoms, 384 k-points) to 4.1 h (36 atoms, 192 k-points) on 32 vCPUs, summing to 65 h.", "r²SCAN single point, stopped by an error (36 atoms, 192 k-points, spin-polarised): 92 min on 32 vCPUs (Intel Xeon).", "r²SCAN single point, out of memory (36 atoms, 192 k-points, spin-polarised): 2 s on 32 vCPUs (Intel Xeon).", "Together these used 4066 vCPU-hours."]}}